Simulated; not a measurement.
{"formula": "Rb2TcI4Cl2", "space_group": "C2/m", "property": "magnetic ground state among collinear orders", "method": {"name": "r²SCAN+rVV10", "program": "dft", "known_error": "On insulators without a U in our tests, it told rightly whether a magnet has a net moment or is an antiferromagnet in 124 of 135, missed measured ordered moments by 0.4 μB on average, and gave an order to 9 of 22 that really have none. Its competing phases and elements may have used any of our builds. Put on one zero, their energies agreed within 0.13 meV per atom in nine of ten, but about one magnetic run in fifty ended in another state."}, "notes": ["The moments are spins alone, and a site's is that within a sphere whose radius is about 0.4 of its atom's shortest bond. That holds only a third to three quarters of a 4d or 5d ion's spin.", "The values with spin–orbit coupling rest on a further run, with no atom moved and the spins started along c. All the others leave it out.", "Without a U, the gap in r²SCAN+rVV10 of a compound with moments on an open d shell can be several times too narrow."], "caution": "Some of these results are doubtful; see the notes after them.", "values": {"magnetic_order": "antiferromagnetic", "kind_of_order_is_decided_in_this_method": true, "net_moment_μB_per_formula_unit": 0.0, "site_moments_μB": {"Tc": [2.08, -2.08], "Cl": [0.06, -0.06]}, "with_spin_orbit": {"sizes_of_spin_moments_μB": {"Tc": 2.07}}, "without_it_on_the_same_k_points": {"sizes_of_spin_moments_μB": {"Tc": 2.08}}, "list_of_orders": [{"order": "the ground state's order (spins opposed in half of the Tc–Tc pairs at 7.54 Å and half at 7.58 Å)", "energy_meV_per_magnetic_atom": -10.9}, {"order": "spins opposed in all of the Tc–Tc pairs at 7.54 Å and all at 7.58 Å", "energy_meV_per_magnetic_atom": -7.0}, {"order": "spins opposed in none of the Tc–Tc pairs at 7.54 Å and all at 7.58 Å", "energy_meV_per_magnetic_atom": -6.8}, {"order": "spins opposed in all of the Tc–Tc pairs at 7.54 Å and none at 7.58 Å", "energy_meV_per_magnetic_atom": -6.4}, {"order": "parallel spins", "energy_meV_per_magnetic_atom": 0}]}, "structure": {"cell": {"a": 12.942, "b": 7.867, "c": 8.001, "beta": 128.56}, "sites": [["Rb", "4i", 0.2483, 0, 0.789], ["Tc", "2a", 0, 0, 0], ["I", "8j", 0.0281, 0.2456, 0.2699], ["Cl", "4i", 0.2308, 0, 0.19]], "relaxed_in": "r²SCAN+rVV10", "starting_structure": "a calculated one from the Alexandria database"}, "ground_state": {"method": "r²SCAN+rVV10", "program": "dft", "energy_above_hull_meV_per_atom": 12}, "notes_on_the_results": {"notes": ["By their coarse meshes of k-points, the list's energies can be several meV off.", "Spins are opposed in half of the Tc–Tc pairs at 7.54 Å and in half at 7.57 Å. The spins form alternating (1 1 −1) layers, 5.6 Å apart. With its spins parallel, the net moment is 3.00 μB per formula unit, which counts the spin outside the spheres too.", "This is the lowest state found from six collinear starts. The list's distances and energies, per Tc, are from rougher runs with fewer k-points, on the structure relaxed from parallel spins. With the two compared states relaxed and with the full k-points, this state lies 10.7 meV per Tc below parallel spins. The list leaves out the state without moments, which lies at +1462."]}}